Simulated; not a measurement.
{"formula": "HfZr2TiN", "space_group": "P4/mmm", "property": "optical response and colour of a metal", "method": {"name": "r²SCAN", "program": "dft", "known_error": "In our tests on 21 metals, its reflectance near 633 nm missed the measured one by 4 percentage points in the median, but by 19 to 28 in copper, TiN and AuAl₂, and in an earlier test by 38 in VN."}, "notes": ["The spectrum is that of independent particles, without local fields or spin–orbit coupling. The free electrons' damping isn't calculated, but taken as 0.1 eV. The transitions between bands are smeared by 0.1 eV, and their lifetimes, which would smooth peaks and dips, are left out.", "A reflectance is a flat surface's at normal incidence, and the colour is that of its mirror reflection in daylight. They and ε are means over polarisations. The film is free-standing and has that mean ε, and the sunlight is AM1.5G. The sphere is far smaller than the wavelength, and a value for a range is a mean over photon energy.", "The lowest plasmon is taken as the first energy at which ε₁ rises through zero with an ε₂ under 2, or under 5 if that zero is sharp. The strongest peak of energy loss can lie far higher. Over 8 eV ε₁ often grazes zero, so the plasmon can be many eV wide, and another zero could have counted. Its energy hasn't been tested against measurement."], "values": {"unscreened_plasma_energy_of_free_electrons_eV": 4.32, "least_unscreened_plasma_energy_over_polarisations_eV": 3.78, "polarisation_of_plasmon_and_onset": "across c", "lowest_plasmon_eV": 8.75, "interband_onset_eV": null, "reflectance_percent": {"450 nm": 51, "550 nm": 54, "633 nm": 54, "650 nm": 55}, "permittivity_at_633_nm": {"ε1": 0.49, "ε2": 21}, "interband_ε2": {"0.5 eV": 60, "0.75 eV": 36, "1 eV": 25, "1.25 eV": 22, "1.5 eV": 22, "2 eV": 20, "3 eV": 14, "5 eV": 8.9}, "colour_CIELAB": {"L*": 78, "a*": 0, "b*": 2, "C*": 2}, "sunlight_absorbed_by_an_opaque_piece_percent": 42, "daylight_through_a_10_nm_film_percent": 23, "width_of_hyperbolic_range_eV": 0.0, "absorption_of_a_small_sphere_in_water_um2_per_um3": {"400 to 700 nm": 15, "700 to 1350 nm": 5.7}, "mean_interband_ε2_from_800_to_2500_nm": 30}, "structure": {"cell": {"a": 4.607, "c": 4.126}, "sites": [["Hf", "1a", 0, 0, 0], ["Zr", "2e", 0, 0.5, 0.5], ["Ti", "1c", 0.5, 0.5, 0], ["N", "1d", 0.5, 0.5, 0.5]], "relaxed_in": "r²SCAN", "starting_structure": "a calculated one from the Alexandria database"}, "ground_state": {"method": "r²SCAN", "program": "dft", "energy_above_hull_meV_per_atom": 93, "magnetic_order": "none"}, "notes_on_the_results": {"notes": ["The free electrons' plasma energy is 4.32 eV (4.6 across c and 3.8 along c). The plasmon is given for light polarised across c, where the crystal conducts best. With the transitions between bands, the lowest plasmon lies at 8.75 eV, where that polarisation's ε₁ rises through zero and ε₂, with the free electrons' part, is 2.9. With such a loss a zero counts only if its width is under a fifth of its energy, and this one's width is 1.70 eV.", "For light polarised across c, the ε₂ of the transitions between bands is already over 1 at 0.3 eV, the lowest energy that is looked at, so no onset is given. A clear window, in which it stays under 1 just above the plasmon, is looked for only where the plasmon lies under 5 eV.", "At 633 nm, by axis, ε is −1.6 + 19i across c and 4.6 + 24i along c.", "The absorption of a small sphere of it in water has no strong, clear peak between 0.5 and 5 eV, but rises to 56 μm² per μm³ by 5 eV. The sphere's plasmon needs ε₁ near −3.5 and a small ε₂.", "From 1.04 eV to 3.31 eV, ε₁ is negative for one polarisation and positive for another. But to count as hyperbolic it has to be larger in size than ε₂ in both, and no such range is 0.05 eV wide. Within that stretch it comes nearest at 1.19 eV, where ε is −8.9 + 26i across c and 6.4 + 18i along c."]}, "run_times": {"this_property": ["r²SCAN single point with independent-particle optics (5 atoms, 686 k-points, 82 bands, k·p interpolation between the k-points): 46 s on 4 vCPUs (AMD EPYC)."]}}